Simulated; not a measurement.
{"formula": "SrPd3Ga5", "space_group": "Cmcm", "property": "electric field gradients and quadrupole couplings", "method": {"name": "r²SCAN", "program": "our DFT code", "known_error": "In our tests on 74 crystals, 83 quadrupole couplings of various elements lay typically 10% from the measured ones, and within 25% four times in five, though small ones can be far off."}, "notes": ["The gradients are for atoms at rest. Vzz is the tensor's principal value of largest size. A coupling is the size of eQVzz/h, for the isotope's tabulated quadrupole moment Q (Stone, IAEA, INDC(NDS)-0833, 2021). A site's number counts its element's sites in the structure's order."], "caution": "Some of these results are doubtful; see the notes after them.", "values": {"sites": {"Sr": {"Vzz_1e21_V_per_m2": 1.43, "asymmetry": 0.73, "isotope": "87Sr", "quadrupole_coupling_size_MHz": 10.6, "highest_NQR_line_MHz": 1.69}, "Pd1": {"Vzz_1e21_V_per_m2": 5.63, "asymmetry": 0.4, "isotope": "105Pd", "quadrupole_coupling_size_MHz": 89.8, "highest_NQR_line_MHz": 26.1}, "Pd2": {"Vzz_1e21_V_per_m2": -4.29, "asymmetry": 0.53, "isotope": "105Pd", "quadrupole_coupling_size_MHz": 68.4, "highest_NQR_line_MHz": 19.6}, "Ga1": {"Vzz_1e21_V_per_m2": 13.8, "asymmetry": 0.18, "Vzz_axis": "at 88° to its shortest bond (to Pd)", "isotope": "69Ga", "quadrupole_coupling_size_MHz": 57.2, "highest_NQR_line_MHz": 28.8}, "Ga2": {"Vzz_1e21_V_per_m2": -5.64, "asymmetry": 0.74, "Vzz_axis": "along b (towards a neighbouring Pd)", "isotope": "69Ga", "quadrupole_coupling_size_MHz": 23.3, "highest_NQR_line_MHz": 12.7}, "Ga3": {"Vzz_1e21_V_per_m2": -5.18, "asymmetry": 0.34, "Vzz_axis": "at 31° to its shortest bond (to Ga)", "isotope": "69Ga", "quadrupole_coupling_size_MHz": 21.4, "highest_NQR_line_MHz": 10.9}}}, "structure": {"cell": {"a": 4.138, "b": 12.847, "c": 12.78}, "sites": [["Sr", "4c", 0, 0.1582, 0.25], ["Pd", "4c", 0, 0.8657, 0.25], ["Pd", "8f", 0, 0.3944, 0.5427], ["Ga", "4a", 0, 0, 0], ["Ga", "8f", 0, 0.2025, 0.56], ["Ga", "8f", 0, 0.4379, 0.1522]], "relaxed_in": "r²SCAN", "starting_structure": "a calculated one from the Alexandria database"}, "ground_state": {"method": "r²SCAN", "program": "our DFT code", "energy_above_hull_meV_per_atom": 78, "magnetic_order": "none"}, "notes_on_the_results": {"notes": ["By Löwdin's projections, Ga1's p orbital along the axis of Vzz holds 0.52 electrons, and the two across it 0.78 each on average; Ga2's p orbital along the axis of Vzz holds 0.78 electrons, and the two across it 0.69 each on average; Ga3's p orbital along the axis of Vzz holds 0.78 electrons, and the two across it 0.70 each on average. These counts move charge from anions to cations, so they compare only between sites with like neighbours, and to about 0.03 electron. In our tests such counts followed large changes of a gradient, but not always those of about 10%.", "The gradient at Pd1 and Pd2 is what is left of large parts that cancel. In our repeats of gradients over 0.3 × 10²¹ V/m² that passed our other checks, our DFT code's and VASP's sizes differed by over a quarter at 3 of 36 sites of Pd and 12 of 55 of Pt.", "At Sr, Pd1 and Pd2, a coarser mesh of k-points may change the gradient by up to a quarter, or by 0.04 × 10²¹ V/m² where it is small."]}, "run_times": {"this_property": ["Our DFT code, r²SCAN single point with electric field gradients, 2 runs (18 atoms): 25 s (288 k-points) and 83 s (576 k-points) on 16 vCPUs (Intel Xeon).", "Our DFT code, r²SCAN single point (18 atoms, 288 k-points): 42 s on 16 vCPUs (Intel Xeon).", "Together these used 40 vCPU-minutes."]}}